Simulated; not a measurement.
{"formula": "CuNbTe2", "space_group": "P2_1/m", "property": "phonon spectrum", "method": {"name": "harmonic phonons by finite displacements in r²SCAN", "program": "The DFT code for the forces and phonopy 4.13 for the interpolation, with our own scripts for the force constants and sums", "known_error": "In our tests on crystals that r²SCAN makes metals without moments, the entropy at 298 K was typically 2% from the measured one and at worst 13% too low (13 crystals), the highest optical frequency at Γ, without any longitudinal shift, typically 4% and at worst 14% (14), and the zone's boundary wasn't tested."}, "notes": ["The force constants are from frozen waves at 12 distinct wavevectors, on a superlattice that is at least 13 Å across.", "The electrons are smeared by 0.15 eV, which weakens any anomaly that comes from the Fermi surface.", "The sums over the modes are given whether or not the crystal survives to each temperature, and leave out anharmonicity, thermal expansion and the electrons' part.", "The k-points can move a metal's low modes far: in our tests a denser mesh raised one by half in one metal, and made a large imaginary one real in another.", "An instability that the Fermi surface causes between the calculated wavevectors could be missed, as could a weak one to a uniform strain.", "The Debye temperature is that of a Debye spectrum with the same mean frequency, and can lie far from the usual one, which rests on the sound waves.", "The dispersion's lines are in the reciprocal axes of the conventional cell, and run from Γ up to the wave that doubles the primitive cell. A point with * is interpolated, which is least sure for the lowest branches, and can make a real mode imaginary.", "Wavevectors q are in the reciprocal axes of the conventional cell.", "The values leave out spin–orbit coupling."], "values": {"has_imaginary_modes": false, "highest_frequency_cm-1": 253, "optical_frequencies_at_gamma_cm-1": [70, 72, 84, 87, 107, 111, 121, 135, 147, 149, 150, 158, 172, 172, 184, 184, 187, 187, 223, 236, 252], "frequencies_at_zone_boundary_cm-1": {"q = (0, 0, 1/2)": [42, 51, 58, 61, 72, 78, 93, 113, 115, 120, 128, 135, 139, 150, 150, 169, 178, 179, 183, 188, 190, 219, 237, 253], "q = (1/2, 0, 0)": [42, 44, 54, 61, 77, 88, 89, 105, 113, 115, 123, 141, 146, 147, 153, 165, 173, 179, 185, 188, 192, 213, 245, 245], "q = (1/2, 0, 1/2)": [46, 57, 59, 69, 74, 84, 91, 96, 110, 121, 126, 135, 149, 150, 152, 166, 177, 184, 185, 186, 186, 210, 244, 248], "q = (1/2, 1/2, 0)": [63, 63, 90, 90, 106, 106, 110, 110, 117, 117, 130, 130, 148, 148, 158, 158, 185, 185, 190, 190, 200, 200, 240, 240], "q = (1/2, 1/2, 1/2)": [64, 64, 85, 85, 98, 98, 108, 108, 120, 120, 125, 125, 152, 152, 165, 165, 184, 184, 189, 189, 201, 201, 241, 241], "q = (0, 1/2, 1/2)": [72, 72, 83, 83, 88, 88, 111, 111, 115, 115, 129, 129, 154, 154, 162, 162, 186, 186, 189, 189, 199, 199, 239, 239], "q = (0, 1/2, 0)": [77, 77, 83, 83, 102, 102, 110, 110, 111, 111, 129, 129, 146, 146, 164, 164, 186, 186, 189, 189, 201, 201, 237, 237]}, "dispersion_cm-1": {"(ζ, 0, 0)": {"ζ = 0": [0, 0, 0, 70, 72, 84, 87, 107, 111, 121, 135, 147, 149, 150, 158, 172, 172, 184, 184, 187, 187, 223, 236, 252], "ζ = 1/8*": [13, 14, 27, 70, 70, 83, 88, 107, 112, 119, 136, 147, 148, 149, 156, 171, 172, 183, 186, 186, 187, 222, 237, 251], "ζ = 1/4*": [26, 27, 54, 64, 67, 80, 88, 108, 113, 116, 135, 146, 148, 149, 151, 168, 172, 182, 185, 188, 188, 218, 239, 250], "ζ = 3/8*": [37, 39, 58, 64, 77, 78, 89, 107, 114, 114, 128, 143, 146, 148, 152, 166, 173, 180, 185, 188, 191, 215, 242, 247], "ζ = 1/2": [42, 44, 54, 61, 77, 88, 89, 105, 113, 115, 123, 141, 146, 147, 153, 165, 173, 179, 185, 188, 192, 213, 245, 245]}, "(0, ζ, 0)": {"ζ = 0": [0, 0, 0, 70, 72, 84, 87, 107, 111, 121, 135, 147, 149, 150, 158, 172, 172, 184, 184, 187, 187, 223, 236, 252], "ζ = 1/8*": [23, 30, 38, 73, 75, 86, 91, 110, 113, 124, 130, 140, 148, 155, 156, 168, 173, 185, 185, 188, 190, 219, 236, 249], "ζ = 1/4": [46, 58, 69, 77, 79, 93, 99, 111, 118, 124, 128, 129, 145, 152, 162, 162, 176, 186, 188, 192, 195, 208, 237, 244], "ζ = 3/8*": [67, 79, 79, 83, 86, 101, 105, 108, 118, 119, 125, 132, 143, 148, 160, 166, 182, 186, 189, 193, 199, 200, 237, 239], "ζ = 1/2": [77, 77, 83, 83, 102, 102, 110, 110, 111, 111, 129, 129, 146, 146, 164, 164, 186, 186, 189, 189, 201, 201, 237, 237]}, "(0, 0, ζ)": {"ζ = 0": [0, 0, 0, 70, 72, 84, 87, 107, 111, 121, 135, 147, 149, 150, 158, 172, 172, 184, 184, 187, 187, 223, 236, 252], "ζ = 1/8*": [14, 16, 25, 68, 71, 83, 90, 107, 112, 121, 135, 147, 147, 148, 159, 171, 171, 184, 185, 186, 187, 222, 236, 252], "ζ = 1/4*": [26, 31, 48, 64, 68, 80, 93, 108, 113, 120, 134, 141, 143, 149, 157, 170, 172, 183, 184, 187, 188, 221, 237, 252], "ζ = 3/8*": [37, 44, 60, 63, 68, 75, 94, 111, 114, 120, 130, 137, 140, 149, 153, 169, 175, 181, 183, 188, 189, 220, 237, 253], "ζ = 1/2": [42, 51, 58, 61, 72, 78, 93, 113, 115, 120, 128, 135, 139, 150, 150, 169, 178, 179, 183, 188, 190, 219, 237, 253]}}, "density_of_states": {"bin_width_cm-1": 20, "percent_of_modes": [0, 1, 4, 11, 10, 12, 11, 12, 8, 18, 4, 3, 5]}, "mean_frequency_cm-1": 141, "mean_frequency_by_element_cm-1": {"Cu": 140, "Nb": 168, "Te": 127}, "debye_temperature_of_the_mean_frequency_K": 270, "widest_gap_cm-1": 13, "branch_groups": [{"branches": 22, "range_cm-1": [0, 223], "kinetic_energy_percent": {"Te": 52, "Cu": 27, "Nb": 20}}, {"branches": 2, "range_cm-1": [236, 253], "kinetic_energy_percent": {"Nb": 75, "Te": 23}}], "zero_point_energy_meV_per_atom": 26.2, "vibrational_free_energy_meV_per_atom": {"50 K": 25, "100 K": 21, "200 K": -1, "298 K": -35, "600 K": -181, "1000 K": -435}, "vibrational_entropy_J_per_K_mol_atoms": {"50 K": 4.4, "100 K": 13.8, "200 K": 28.0, "298 K": 37.4, "600 K": 54.4, "1000 K": 67.1}, "isochoric_heat_capacity_J_per_K_mol_atoms": {"50 K": 8.9, "100 K": 17.7, "200 K": 22.7, "298 K": 23.9, "600 K": 24.7, "1000 K": 24.8}, "isochoric_specific_heat_at_298_K_J_per_g_K": 0.232, "mean_on_site_force_constant_N_per_m": {"Cu": 81, "Nb": 177, "Te": 140}, "rms_displacement_along_one_axis_at_298_K_Å": {"Cu": 0.101, "Nb": 0.082, "Te": 0.082}, "rms_displacement_along_one_axis_at_0_K_Å": {"Cu": 0.047, "Nb": 0.037, "Te": 0.035}, "rms_displacement_by_axis_at_298_K_Å": {"Cu": {"a": 0.112, "b": 0.098, "c": 0.1}, "Nb": {"a": 0.074, "b": 0.098, "c": 0.07}, "Te": {"a": 0.083, "b": 0.084, "c": 0.079}}}, "structure": {"cell": {"a": 6.784, "b": 3.851, "c": 7.32, "beta": 108.41}, "sites": [["Cu", "2e", 0.1032, 0.25, 0.092], ["Nb", "2e", 0.3262, 0.25, 0.5059], ["Te", "2e", 0.506, 0.25, 0.2134], ["Te", "2e", 0.9941, 0.25, 0.7088]], "relaxed_in": "r²SCAN", "starting_structure": "a calculated one from the Materials Project"}, "ground_state": {"method": "r²SCAN", "program": "dft", "energy_above_hull_meV_per_atom": 24, "magnetic_order": "none"}, "notes_on_the_results": {"notes": ["The zone's boundary is listed only where a wave doubles the cell. The softest mode there has 63% of its kinetic energy on Te and 27% on Nb, and moves the atoms mostly along a."]}, "run_times": {"this_property": ["r²SCAN single point, 89 runs: from 15 s (8 atoms, 576 k-points) to 5.4 min (32 atoms, 144 k-points) on 16 vCPUs, summing to 2.3 h.", "phonopy, phonon spectrum and thermal properties from given force constants (8 atoms): 2 s on 4 vCPUs (Intel Xeon).", "phonopy, phonon density of states from given force constants (8 atoms): 1 s on 4 vCPUs (Intel Xeon).", "phonopy, phonon dispersion from given force constants (8 atoms): 1 s on 4 vCPUs (Intel Xeon).", "Together these used 36 vCPU-hours."]}}